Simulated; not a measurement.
{"formula": "Ti2Se", "space_group": "Pnma", "property": "band gap", "method": {"name": "HSE06, without phonons or spin–orbit coupling", "program": "dft", "known_error": "In our tests HSE06 closed several narrow gaps, of up to 0.3 eV, and an optical one of 0.75 eV. A zero can also be false where the real crystal has a lower symmetry."}, "notes": ["The calculation keeps the crystal's symmetry, so it could miss a gap that needs orbitals or charges to order, or atoms to pair.", "The remaining notes are on the crystal's structure and ground state.", "A real form can lie above another if it is made at high pressure or temperature. DFT can also misrank two forms, as r²SCAN puts rutile above anatase, and hcp Co above bcc."], "structure": {"cell": {"a": 17.785, "b": 3.46, "c": 9.491}, "sites": [["Ti", "4c", 0.0132, 0.25, 0.1106], ["Ti", "4c", 0.1068, 0.25, 0.8477], ["Ti", "4c", 0.1595, 0.25, 0.5389], ["Ti", "4c", 0.2724, 0.25, 0.2522], ["Ti", "4c", 0.3547, 0.25, 0.5802], ["Ti", "4c", 0.4688, 0.25, 0.888], ["Se", "4c", 0.1278, 0.25, 0.2796], ["Se", "4c", 0.2383, 0.25, 0.9672], ["Se", "4c", 0.4251, 0.25, 0.1593]], "relaxed_in": "r²SCAN", "starting_structure": "a calculated one from the Materials Project"}, "values": {"band_gap_eV": 0.0}, "ground_state": {"method": "r²SCAN", "program": "dft", "energy_above_hull_meV_per_atom": 6, "band_gap_eV": 0.0, "magnetic_order": "none"}, "notes_on_the_results": {"notes": ["The remaining notes are on the crystal's structure and ground state.", "The crystal lies 6 meV per atom above another structure of this formula, a measured one (COD 8103791) in space group Pnnm."]}, "run_times": {"this_property": ["HSE06 single point with band energies (36 atoms, 24 k-points, bands at 13 k-points): 19 min on 32 vCPUs (AMD EPYC).", "HSE06 single point (36 atoms, 24 k-points): 7.9 min on 32 vCPUs (AMD EPYC).", "Together these used 14 vCPU-hours."]}}